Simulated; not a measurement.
{"title": "Electromigration: the electrons' wind on Hf as it jumps into a vacancy of HfAl", "method": "Plane-wave PAW DFT, at 570 eV with a Fermi–Dirac smearing of 0.1 eV and no spin–orbit coupling, in a cell of 128 sites at the cold lattice. r²SCAN relaxed this named jump's ends, from shaken starts, and its path, by a nudged elastic band of five images that also tried three routes to the side, and searched its start and top for lower electronic states. Other routes through the crystal weren't searched here. On a spline through that band, and with no further relaxation, 19 images (half of them by symmetry) gave self-consistent Hamiltonians on 4×4×4 k-points, which the program projected on s, p and d orbitals on 2×2×2. The highest energy is that of a parabola through the top three. The wind is from our own script, and not from that program. It sets each Hamiltonian into the infinite crystal, solves for the scattered waves at the Fermi level (broadened by 0.06 eV) to all orders, fills them as a current would with one relaxation time for all, and sums their work on the atom and its yielding neighbours. Between images it interpolates the Hamiltonians by a cubic, and takes more points of that wherever the force peaks. PBEsol, RPBE and LAK take the same path, scaled to each one's own volume of the crystal, and start from the same spin state. This is a jump in the bulk, whereas atoms in a thin line mostly move along its boundaries and faces. LAK's energies aren't given.", "our tests": "From cells of 64 sites to ones of 108 or 125, r²SCAN's K changed by 1 to 11% for the own atoms of Al, Cu and Mo, by 9 µΩ·cm (over half of a value near zero) for Rh's, and by 40% for Ni in NiAl. From about 100 sites to twice as many, it changed by 7% for that jump and by 4% for one of Al in CuAl2. Twice as many images changed it by 2% or less for Mn in Cu and Nb in Al3Nb, by 3 and 12 µΩ·cm (17% and nearly all, of values near zero) for Ir in IrAl and Rh in RhSi, and by 6 to 48% for Co in Cu, Rh, Ir, W and Co2Si, whose electronic state seems to switch on the way. A band of 11 images changed it by at most 5% in five crooked jumps, and twice the broadening raised Mo's by 11%. On unrelaxed jumps in PBEsol, a rough second route through the program's own linear response gave the force at the top within about 15% in Cu and Al and 35% in Mo. The single relaxation time is untested, and matters most where electrons and holes nearly cancel.", "lab check": "This method missed its lab check. Against 14 firmly measured effective charges times resistivities, nearly all in noble or simple metals, the main method had the wrong sign in 1 (sodium, whose cold cell distorted), and erred by a factor of 1.7 on average, with a wrong sign counted as tenfold. Against 14 less certain ones it had the wrong sign in 4, and the factor was 3.3. In transition metals its sign was wrong in 3 of 4. Most measurements include the direct force, and laboratories differ severalfold. We found none for Ru, Mo, Rh, Ir, W or a compound.", "host": {"formula": "HfAl", "structure": "CrB type", "space group": "Cmcm (63)", "a, b and c in r²SCAN, Å": [3.251, 10.82, 4.271]}, "jump": {"sites": "from the Hf site to another", "length, Å": 4.27, "in units of a, b and c": [0.0, 0.0, 1.0], "its path, in r²SCAN": "With its copies this jump leads only along chains. The path bends 0.7 Å off the straight line."}, "result": {"about": "K is the current's work over the whole jump, divided by the jump's length, the charge e and the current density. It's negative where the atom is pushed along the electrons' flow, towards the anode, and K over the metal's resistivity is the wind's part of this jump's effective charge Z*. The field's direct force isn't in it. An element's measured Z* combines all the jumps that carry it through the crystal, and a solute's also has the flow of vacancies around it.", "the wind's coefficient K, in µΩ·cm, for a current along the jump": {"r²SCAN": -400, "PBEsol": -381, "RPBE": -397, "LAK": -404}, "K with the Fermi level 0.05 eV lower and higher, in r²SCAN": [-415, -379], "direction": "As calculated, with the current along the jump, the wind pushes it along the electrons' flow in each method, and their range is 6% of their mean. K's real sign may be the opposite, since this method often had the wrong sign against the few, uncertain measurements in transition metals. This record's doubts may reach the sign too.", "the size of its mean force at 10 MA/cm², in r²SCAN, eV/µm": 0.4, "the highest energy over the start, with no current, eV": {"r²SCAN": 4.96, "PBEsol": 4.62, "RPBE": 4.49}, "rates": {"about": "The common logarithm of (kT/h) exp(−E/kT), per second, for this jump once the vacancy is there, with the highest energy as E. The prefactor is assumed, so it may be a power of ten or two off. In our tests, larger cells changed such barriers by up to 7%, or by up to about 2.5 powers of ten at 105 °C.", "105 °C": {"r²SCAN": -53.2, "PBEsol": -48.7, "RPBE": -46.9}, "400 °C": {"r²SCAN": -24.0, "PBEsol": -21.4, "RPBE": -20.5}}}, "along the path, in r²SCAN": {"the atom's progress along the jump at each image, Å": [-0.06, 0.03, 0.14, 0.31, 0.55, 0.84, 1.15, 1.48, 1.8, 2.13, 2.46, 2.79, 3.11, 3.43, 3.71, 3.94, 4.11, 4.23, 4.33], "energy at each image, eV": [0.0, 0.13, 0.45, 0.95, 1.74, 2.8, 3.86, 4.61, 4.92, 4.96, 4.92, 4.61, 3.86, 2.8, 1.74, 0.95, 0.45, 0.13, 0.0], "K in each stretch between images, µΩ·cm": [5, 7, -62, -216, -488, -701, -757, -528, -46, -47, -528, -754, -699, -492, -222, -64, 7, 5], "its nearest atoms in r²SCAN, Å": {"at the start": ["2 Al at 2.84", "2 Al at 2.85", "1 Al at 2.89", "2 Al at 3.00", "2 Hf at 3.23", "2 Hf at 3.25", "2 Hf at 3.32"], "at the top": ["2 Al at 2.55", "1 Hf at 2.97", "2 Hf at 3.05"]}, "the whole defect's resistivity, µΩ·cm per at.%": {"by our script, with Ziman's formula, along the jump": {"at the start": 53.0, "at the middle image": 102.0}, "at the start, as a mean over directions": {"by that formula": 45.6, "by the program's own solver, in r²SCAN": 42.9}}}, "series": ["The electrons' wind on the host atoms in conductors for wiring"], "structures, in r²SCAN": {"crystal": {"primitive vectors, Å": [[3.2514, 0.0, 0.0], [0.0, 0.0, 4.271], [1.6257, -5.4098, 0.0]], "atoms, Å": ["Hf 1.6257 -3.6478 1.0678", "Hf 3.2514 -1.762 3.2033", "Al 1.6257 -0.7598 1.0678", "Al 3.2514 -4.6501 3.2033"], "supercell, in primitive vectors": [[-1, 2, 2], [-1, -2, 2], [4, -2, 0]]}, "the jump's two sites, Å": [[1.6257, -3.6478, 1.0678], [1.6257, -3.6478, 5.3388]], "the atom and its nearest at the start, from its first site": ["Hf 0.001 -0.01 -0.056", "Al 1.659 -1.009 -2.137", "Al -1.658 -1.008 -2.136", "Al -1.458 -0.969 2.197", "Al 1.46 -0.969 2.198", "Al 0.001 2.878 0.001", "Al 1.661 -2.511 0.013", "Al -1.659 -2.511 0.013", "Hf 3.232 0.002 0.047", "Hf -3.231 0 0.048", "Hf 1.63 1.882 -2.132", "Hf -1.63 1.883 -2.132", "Hf 1.643 1.896 2.104", "Hf -1.642 1.897 2.103", "Hf 0.001 -3.513 -2.105", "Hf 0.001 -3.584 2.07", "Hf 0 -0.016 -4.269", "Al 3.269 2.892 -0.009", "Al -3.271 2.892 -0.009", "Al 0.001 4.383 -2.134", "Al 0.001 4.397 2.149"], "the atom and its nearest at the top, from its first site": ["Hf -0.001 -0.689 2.131", "Al 2.54 -0.901 2.135", "Al -2.541 -0.9 2.137", "Hf 0 -3.658 2.135", "Hf -1.665 1.872 2.135", "Hf 1.664 1.872 2.136", "Al -1.522 -2.419 0.092", "Al 1.521 -2.418 0.091", "Al 1.52 -2.418 4.178", "Al -1.519 -2.417 4.179", "Al 0.001 2.82 0", "Al -0.001 2.82 4.271", "Hf -3.331 0.049 -0.207", "Hf 3.334 0.048 -0.208", "Hf 3.332 0.048 4.478", "Hf -3.335 0.047 4.48", "Hf -3.272 -3.583 2.137", "Hf 3.273 -3.583 2.135"]}, "notes_on_the_results": {"doubts": ["Another atom moves 0.9 Å from its site on the way."]}, "run_times": ["r²SCAN relaxation of the perfect crystal (4 atoms): 24 s on 8 vCPUs (AMD EPYC).", "r²SCAN relaxations and nudged elastic band in the DFT code, in which at least one calculation stopped for want of memory (127 atoms): 10,666 s on 16 vCPUs (Intel Xeon 6975P-C).", "r²SCAN relaxations and nudged elastic band in the DFT code (127 atoms): 366 s on one H100.", "r²SCAN single points along a jump, with their models in local orbitals, in the DFT code (127 atoms): 7,093 s on 32 vCPUs (Intel Xeon).", "PBEsol stresses of the perfect crystal, for its volume, in the DFT code (4 atoms): 81 s on 8 vCPUs (AMD EPYC).", "PBEsol single points along a jump, with their models in local orbitals, in the DFT code (127 atoms): 3,327 s on 32 vCPUs (AMD EPYC).", "RPBE stresses of the perfect crystal, for its volume, in the DFT code (4 atoms): 79 s on 8 vCPUs (AMD EPYC).", "RPBE single points along a jump, with their models in local orbitals, in the DFT code (127 atoms): 11,044 s on 32 vCPUs (Intel Xeon).", "LAK stresses of the perfect crystal, for its volume, in the DFT code (4 atoms): 68 s on 8 vCPUs (AMD EPYC).", "LAK single points along a jump, with their models in local orbitals, in the DFT code (127 atoms): 14,472 s on 32 vCPUs (Intel Xeon).", "r²SCAN residual resistivity in the DFT code (127 atoms): 499 s on 16 vCPUs (AMD EPYC)."]}